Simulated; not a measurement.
{"formula": "MnFe2GaN", "space_group": "C2/m", "property": "Bader charges", "method": {"name": "r²SCAN, with Bader's analysis of the density", "program": "our DFT code", "known_error": "In our tests on over 100 crystals, our DFT code's and VASP's mean charges of an element differed by 0.01 e in the median, and by about 0.3 e at most, in perchlorates, where our DFT code's match a calculation with all the electrons."}, "notes": ["A Bader charge is not an oxidation state: in a salt it's usually smaller, and in an alloy it also counts how the atoms share the space.", "Our own script averages the atoms' charges, and gives any maximum of the density on a bond between two like atoms of a non-metal or metalloid to those atoms.", "Electrons between the atoms, as in an electride, count as an atom's unless the density has a maximum there.", "The remaining notes are on the crystal's structure and ground state.", "r²SCAN can give a metal moments that are too large, or that the real one lacks, and can choose the wrong order."], "caution": "The crystal's structure or ground state is in some doubt; see the notes after the results.", "values": {"mean_charges_e": {"Mn": 0.75, "Fe": 0.54, "Ga": -0.27, "N": -1.55}, "mean_basin_volumes_Å3": {"Mn": 10.7, "Fe": 11.1, "Ga": 15.9, "N": 8.8}}, "structure": {"cell": {"a": 5.549, "b": 5.353, "c": 3.884, "beta": 92.89}, "sites": [["Mn", "2a", 0, 0, 0], ["Fe", "4f", 0.25, 0.25, 0.5], ["Ga", "2b", 0, 0.5, 0], ["N", "2c", 0, 0, 0.5]], "relaxed_in": "r²SCAN", "starting_structure": "a calculated one from the Alexandria database"}, "ground_state": {"method": "r²SCAN", "program": "our DFT code", "energy_above_hull_meV_per_atom": 145, "magnetic_order": "antiferromagnetic", "kind_of_order_is_decided_in_this_method": false}, "notes_on_the_results": {"notes": ["The remaining notes are on the crystal's structure and ground state.", "The crystal's relaxation began in space group P4/mmm with 5 atoms in the primitive cell, and didn't keep that symmetry.", "The magnetic order is undecided, since the lowest states are too close to rank with confidence."]}, "run_times": {"this_property": ["Our DFT code, r²SCAN single point with Bader charges (10 atoms, 9×9×9 k-mesh, spin-polarised): 47 s on 16 vCPUs (AMD EPYC)."]}}